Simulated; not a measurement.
{"formula": "AmZr2F12", "space_group": "C2/m", "property": "electric field gradients and quadrupole couplings", "method": {"name": "r²SCAN", "program": "dft", "known_error": "In our tests on 74 crystals, none a known magnet or with a U, 83 quadrupole couplings lay typically 10% from the measured ones, but small ones can be far off, and in four salts with nearly degenerate d orbitals Fe's Mössbauer splittings were mostly 1.6 to 3 times too large."}, "notes": ["The gradients are for atoms at rest. Vzz is the tensor's principal value of largest size. A coupling is the size of eQVzz/h, for the isotope's tabulated quadrupole moment Q (Stone, IAEA, INDC(NDS)-0833, 2021). A site's number counts its element's sites in the structure's order.", "Spin–orbit coupling is left out, which can move the gradients at and beside Am. In our tests it moved some heavy elements' by next to nothing, and Bi's in Bi₂Se₃ by over half.", "The remaining notes are on the crystal's structure and ground state.", "Nearly all the compounds of Am from which the hull is built are copies of like elements' compounds, so a missing competing phase is likelier than usual.", "A partly filled 5f shell has several states in r²SCAN, and a calculation can end in one that is up to 0.1 eV per atom above the lowest, with another gap and another ranking of the magnetic orders. In our tests against measurement, r²SCAN bound trivalent americium too weakly, by about 0.8 eV for each Am atom, and tetravalent by 0.4. So it can make americium divalent where it really isn't.", "r²SCAN puts the filled 5f levels of americium too high and the empty ones too low, so the real gap may be much wider than r²SCAN's, as it was by 1.5 to 2 eV in our tests of three dioxides.", "With spin–orbit coupling a gap in r²SCAN is usually too narrow, so it needn't be nearer the real one than the gap without.", "r²SCAN can choose the wrong magnetic order, or give one to a crystal that really has none."], "caution": "Some of these results are doubtful; see the notes after them.", "structure": {"cell": {"a": 12.479, "b": 10.28, "c": 7.844, "beta": 128.6}, "sites": [["Am", "4g", 0, 0.2222, 0], ["Zr", "4i", 0.1893, 0, 0.5674], ["Zr", "4i", 0.3511, 0, 0.2229], ["F", "2a", 0, 0, 0], ["F", "2c", 0, 0, 0.5], ["F", "4h", 0, 0.3844, 0.5], ["F", "4i", 0.2252, 0, 0.862], ["F", "4i", 0.2908, 0, 0.4323], ["F", "8j", 0.0614, 0.3706, 0.8654], ["F", "8j", 0.0752, 0.1397, 0.326], ["F", "8j", 0.1844, 0.3451, 0.2797], ["F", "8j", 0.2095, 0.1455, 0.1092]], "relaxed_in": "r²SCAN", "starting_structure": "a guess, made by putting other elements into another crystal's structure, with its cell estimated from like compounds, by learned potentials and a fit to DFT's volumes"}, "values": {"sites": {"Am": {"Vzz_1e21_V_per_m2": null}, "Zr1": {"Vzz_1e21_V_per_m2": -3.61, "asymmetry": 0.28, "Vzz_axis": "at 69° to its shortest bond (to F)", "isotope": "91Zr", "quadrupole_coupling_size_MHz": 15.4, "highest_NQR_line_MHz": 4.54}, "Zr2": {"Vzz_1e21_V_per_m2": -2.47, "asymmetry": 0.71, "Vzz_axis": "at 41° to its shortest bond (to F)", "isotope": "91Zr", "quadrupole_coupling_size_MHz": 10.5, "highest_NQR_line_MHz": 2.92}, "F1": {"Vzz_1e21_V_per_m2": 12.5, "asymmetry": 0.14}, "F2": {"Vzz_1e21_V_per_m2": 10.5, "asymmetry": 0.46}, "F3": {"Vzz_1e21_V_per_m2": 7.09, "asymmetry": 0.78}, "F4": {"Vzz_1e21_V_per_m2": 10.1, "asymmetry": 0.03}, "F5": {"Vzz_1e21_V_per_m2": 10.5, "asymmetry": 0.11}, "F6": {"Vzz_1e21_V_per_m2": 10.7, "asymmetry": 0.31}, "F7": {"Vzz_1e21_V_per_m2": 8.19, "asymmetry": 0.18}, "F8": {"Vzz_1e21_V_per_m2": 9.56, "asymmetry": 0.34}, "F9": {"Vzz_1e21_V_per_m2": 8.51, "asymmetry": 0.13}}}, "ground_state": {"method": "r²SCAN", "program": "dft", "energy_above_hull_meV_per_atom": 12, "magnetic_order": "ferromagnetic", "kind_of_order_is_decided_in_this_method": false}, "notes_on_the_results": {"notes": ["In 10²¹ V/m², Vzz comes out as −15.9 (asymmetry 0.94) at Am. That isn't given as a value, since the f shell may be partly filled, and this calculation can't be relied on for which of its orbitals are filled.", "The gradients are those of the magnetic state, whose order, uneven filling of the orbitals or slight distortion can give a site a gradient or an asymmetry that the structure's symmetry forbids. Where it makes a site's atoms differ, the largest is given. Vzz runs from +10.0 to +10.7 at F6, from +7.85 to +8.19 at F7, from +9.24 to +9.56 at F8 and from +7.91 to +8.51 at F9. An NQR line leaves out the hyperfine field of that order, which would split it.", "Where the asymmetry is near 1, Vzz's sign and axis say little.", "The remaining notes are on the crystal's structure and ground state.", "The ground state's moments on americium are the spins alone, without the orbital moments that spin–orbit coupling brings. The real moments on americium, and their order, may be quite different, or they may vanish.", "The magnetic order is undecided, since the lowest states are too close to rank with confidence.", "A distortion to a lower symmetry shifts atoms by up to 0.07 Å, which is averaged out in the structure that is given."]}, "run_times": {"this_property": ["r²SCAN single point with electric field gradients (60 atoms, 64 k-points, spin-polarised): 8.8 min on 16 vCPUs (Intel Xeon)."]}}